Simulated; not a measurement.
{"formula": "C16H8O8Th", "space_group": "C2/c", "property": "band gap under pressure", "method": {"name": "r²SCAN+rVV10, from cells of slightly less and more volume with the shape and atoms relaxed, at 0 K", "program": "dft", "known_error": "In our tests of r²SCAN on nine mostly stiff crystals without moments, the gap's dE/d ln V was on average 1.0 eV from the measured one and its dE/dP 7 meV per GPa, though a soft crystal's error per GPa can be many times that."}, "notes": ["The slopes leave out spin–orbit coupling, which can change them.", "The remaining notes are on the crystal's structure and ground state.", "The gap in r²SCAN+rVV10 is typically 20 to 30% too narrow, by our tests."], "caution": "Some of these results are doubtful; see the notes after them.", "structure": {"cell": {"a": 11.655, "b": 17.941, "c": 9.182, "beta": 115.55}, "sites": [["Th", "4e", 0, 0.0203, 0.25], ["H", "8f", 0.0914, 0.4298, 0.0516], ["H", "8f", 0.1442, 0.4273, 0.5424], ["H", "8f", 0.1272, 0.1651, 0.7731], ["H", "8f", 0.2489, 0.2295, 0.2663], ["C", "8f", 0.0505, 0.4285, 0.1373], ["C", "8f", 0.0801, 0.4272, 0.4149], ["C", "8f", 0.1107, 0.1279, 0.0479], ["C", "8f", 0.1308, 0.431, 0.3021], ["C", "8f", 0.1816, 0.1914, 0.0221], ["C", "8f", 0.1813, 0.2025, 0.8714], ["C", "8f", 0.2306, 0.0551, 0.6404], ["C", "8f", 0.2502, 0.2391, 0.1507], ["O", "8f", 0.0645, 0.079, 0.938], ["O", "8f", 0.1001, 0.1245, 0.1782], ["O", "8f", 0.1587, 0.0689, 0.4942], ["O", "8f", 0.1928, 0.028, 0.739]], "relaxed_in": "r²SCAN+rVV10", "starting_structure": "a measured one from the Crystallography Open Database"}, "values": {"gap_slope_with_pressure_meV_per_GPa": -32.2, "gap_slope_with_log_volume_eV": 0.58, "least_direct_gap_slope_with_log_volume_eV": 0.58, "hydrostatic_bulk_modulus_GPa": 18.1}, "ground_state": {"method": "r²SCAN+rVV10", "program": "dft", "energy_above_hull_meV_per_atom": 185, "band_gap_eV": 3.15, "band_gap_with_spin_orbit_eV": 3.15, "magnetic_order": "none"}, "notes_on_the_results": {"notes": ["With 2% less and more volume (steps of 0.02 in ln V), and the shape and atoms relaxed, the pressure changes by +0.37 and −0.36 GPa, which is a bulk modulus of 18.1 GPa. Each 1% of volume changes a by −0.11%, b by 0.40% and c by 0.48%, and the angles too.", "The r²SCAN+rVV10 gap changes by −13 meV when squeezed and by +11 meV when stretched, so dE/d ln V is 0.58 eV and dE/dP is −32.2 meV per GPa.", "The gap stays direct, so the least direct gap has nearly the same slope.", "A slope of under 1 eV in the volume is within the method's error, so even its sign is unsure."]}, "run_times": {"this_property": ["r²SCAN+rVV10 relaxation in a fixed cell, 7 runs (66 atoms, 63 k-points): from 38 s (2 steps) to 3.5 min (6 steps) on 16 vCPUs, summing to 12 min.", "r²SCAN+rVV10 single point with band energies, 3 runs (66 atoms, 18 k-points): from 25 s to 42 s (both of those: bands at 36 k-points) on 16 vCPUs, summing to 96 s.", "Together these used 3.7 vCPU-hours."]}}